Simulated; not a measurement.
{"formula": "Bi3TaO7", "space_group": "P-1", "property": "electric field gradients and quadrupole couplings", "method": {"name": "r²SCAN", "program": "dft", "known_error": "In our tests on 74 crystals, 83 quadrupole couplings of various elements lay typically 10% from the measured ones, and within 25% four times in five, though small ones can be far off."}, "notes": ["The gradients are for atoms at rest. Vzz is the tensor's principal value of largest size. A coupling is the size of eQVzz/h, for the isotope's tabulated quadrupole moment Q (Stone, IAEA, INDC(NDS)-0833, 2021, and for Bi arXiv:2503.19488). A site's number counts its element's sites in the structure's order. The gradients are calculated with harder PAW data than usual, which can change the gradients at elements other than Bi by about a tenth.", "Spin–orbit coupling is left out, which can move the gradients at and beside Bi and Ta. In our tests it moved some heavy elements' by next to nothing, and Bi's in Bi₂Se₃ by over half.", "The remaining notes are on the crystal's structure and ground state.", "With spin–orbit coupling a gap in r²SCAN is usually too narrow, so it needn't be nearer the real one than the gap without."], "caution": "Some of these results are doubtful; see the notes after them.", "structure": {"cell": {"a": 6.668, "b": 6.979, "c": 7.626, "alpha": 73.2, "beta": 88.99, "gamma": 75.72}, "sites": [["Bi", "2i", 0.2596, 0.4903, 0.3798], ["Bi", "2i", 0.267, 0.5358, 0.8719], ["Bi", "2i", 0.4865, 0.0135, 0.7561], ["Ta", "1a", 0, 0, 0], ["Ta", "1b", 0, 0, 0.5], ["O", "2i", 0.0893, 0.9333, 0.7672], ["O", "2i", 0.1055, 0.6987, 0.1249], ["O", "2i", 0.1008, 0.6979, 0.5294], ["O", "2i", 0.2749, 0.0418, 0.4347], ["O", "2i", 0.2742, 0.0523, 0.0319], ["O", "2i", 0.4734, 0.3347, 0.1299], ["O", "2i", 0.4743, 0.3806, 0.6889]], "relaxed_in": "r²SCAN", "starting_structure": "a guess, made by putting other elements into another crystal's structure, and relaxing or resizing it with learned potentials"}, "values": {"sites": {"Bi1": {"Vzz_1e21_V_per_m2": -36.5, "asymmetry": 0.25, "Vzz_axis": "at 54° to its shortest bond (to O)", "isotope": "209Bi", "quadrupole_coupling_size_MHz": 373, "highest_NQR_line_MHz": 61.8}, "Bi2": {"Vzz_1e21_V_per_m2": -57.9, "asymmetry": 0.44, "Vzz_axis": "at 19° to its shortest bond (to O)", "isotope": "209Bi", "quadrupole_coupling_size_MHz": 590, "highest_NQR_line_MHz": 96.8}, "Bi3": {"Vzz_1e21_V_per_m2": -31.2, "asymmetry": 0.49, "Vzz_axis": "at 36° to its shortest bond (to O)", "isotope": "209Bi", "quadrupole_coupling_size_MHz": 318, "highest_NQR_line_MHz": 51.9}, "Ta1": {"Vzz_1e21_V_per_m2": 9.95, "asymmetry": 0.57, "isotope": "181Ta", "quadrupole_coupling_size_MHz": 763, "highest_NQR_line_MHz": 158}, "Ta2": {"Vzz_1e21_V_per_m2": -17.2, "asymmetry": 0.78, "isotope": "181Ta", "quadrupole_coupling_size_MHz": 1321, "highest_NQR_line_MHz": 264}, "O1": {"Vzz_1e21_V_per_m2": -2.28, "asymmetry": 0.23, "isotope": "17O", "quadrupole_coupling_size_MHz": 1.41, "highest_NQR_line_MHz": 0.42}, "O2": {"Vzz_1e21_V_per_m2": 4.38, "asymmetry": 0.75, "isotope": "17O", "quadrupole_coupling_size_MHz": 2.71, "highest_NQR_line_MHz": 0.747}, "O3": {"Vzz_1e21_V_per_m2": 4.5, "asymmetry": 0.41, "isotope": "17O", "quadrupole_coupling_size_MHz": 2.78, "highest_NQR_line_MHz": 0.81}, "O4": {"Vzz_1e21_V_per_m2": 3.98, "asymmetry": 0.15, "isotope": "17O", "quadrupole_coupling_size_MHz": 2.46, "highest_NQR_line_MHz": 0.736}, "O5": {"Vzz_1e21_V_per_m2": 4.74, "asymmetry": 0.5, "isotope": "17O", "quadrupole_coupling_size_MHz": 2.94, "highest_NQR_line_MHz": 0.843}, "O6": {"Vzz_1e21_V_per_m2": -5.79, "asymmetry": 0.71, "isotope": "17O", "quadrupole_coupling_size_MHz": 3.58, "highest_NQR_line_MHz": 0.995}, "O7": {"Vzz_1e21_V_per_m2": -4.97, "asymmetry": 0.97, "isotope": "17O", "quadrupole_coupling_size_MHz": 3.08, "highest_NQR_line_MHz": 0.819}}}, "ground_state": {"method": "r²SCAN", "program": "dft", "energy_above_hull_meV_per_atom": 0, "magnetic_order": "none"}, "notes_on_the_results": {"notes": ["By Löwdin's projections, Bi1's p orbital along the axis of Vzz holds 0.64 electrons, and the two across it 0.52 each on average; Bi2's p orbital along the axis of Vzz holds 0.64 electrons, and the two across it 0.50 each on average; Bi3's p orbital along the axis of Vzz holds 0.58 electrons, and the two across it 0.52 each on average. These counts move charge from anions to cations, so they compare only between sites with like neighbours, and to about 0.03 electron. So small an imbalance says little about the gradient.", "Where the asymmetry is near 1, Vzz's sign and axis say little.", "The remaining notes are on the crystal's structure and ground state.", "Learned potentials relaxed some other structures of this formula and put them higher, and DFT didn't calculate them, so one may still be lower.", "Without spin–orbit coupling, a wide gap in r²SCAN of an oxide of Bi is typically within about 10% of the measured edge of absorption."]}, "run_times": {"this_property": ["r²SCAN single point with electric field gradients (22 atoms, 120 k-points, 800 eV cutoff): 63 s on 16 vCPUs (AMD EPYC).", "r²SCAN single point (22 atoms, 120 k-points): 23 s on 16 vCPUs (AMD EPYC).", "Together these used 23 vCPU-minutes."]}}